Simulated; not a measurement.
{"formula": "YMgPt2", "space_group": "P4/mmm", "property": "electric field gradients and quadrupole couplings", "method": {"name": "r²SCAN", "program": "dft", "known_error": "These runs use's own PAW data, which differ from the ground state's."}, "notes": ["The gradients are for atoms at rest. Vzz is the tensor's principal value of largest size. A coupling is the size of eQVzz/h, for the isotope's tabulated quadrupole moment Q (Stone, IAEA, INDC(NDS)-0833, 2021).", "Spin–orbit coupling is left out, which can move the gradients at and beside Pt. In our tests it moved some heavy elements' by next to nothing, and Bi's in Bi₂Se₃ by over half.", "We haven't compared a gradient at Pt with measurement, so the known error doesn't cover it."], "caution": "Some of these results are doubtful; see the notes after them.", "values": {"sites": {"Y": {"Vzz_1e21_V_per_m2": null}, "Mg": {"Vzz_1e21_V_per_m2": 0.51, "asymmetry": 0.0, "isotope": "25Mg", "quadrupole_coupling_size_MHz": 2.48, "highest_NQR_line_MHz": 0.743}, "Pt": {"Vzz_1e21_V_per_m2": -6.57, "asymmetry": 0.0, "Vzz_axis": "along c (towards a neighbouring Pt)"}}}, "structure": {"cell": {"a": 3.397, "c": 6.409}, "sites": [["Y", "1a", 0, 0, 0], ["Mg", "1b", 0, 0, 0.5], ["Pt", "2h", 0.5, 0.5, 0.2742]], "relaxed_in": "r²SCAN", "starting_structure": "a calculated one from the Alexandria database"}, "ground_state": {"method": "r²SCAN", "program": "dft", "energy_above_hull_meV_per_atom": 62, "magnetic_order": "none"}, "notes_on_the_results": {"notes": ["In 10²¹ V/m², Vzz comes out as −0.02 (asymmetry 0.00) at Y. That isn't given as a value, since it changes much with the k-points.", "By Löwdin's projections in the DFT code, Pt's d orbitals hold 9.23 electrons, and dxy + dx²−y² − (dxz + dyz)/2 − dz² is +0.04, with z along the axis of Vzz. These counts move charge from anions to cations, so they compare only between sites with like neighbours, and to about 0.03 electron. A positive imbalance makes Vzz more positive, but uneven p orbitals, which aren't counted, often outweigh it.", "The gradient at Pt is what is left of large parts that cancel.", "At Mg, a coarser mesh of k-points may change the gradient by up to a quarter, or by 0.04 × 10²¹ V/m² where it is small."]}, "run_times": {"this_property": ["r²SCAN single point with electric field gradients (4 atoms, 13,750 k-points): 1.9 min on 4 vCPUs (Intel Xeon).", "r²SCAN single point with electric field gradients on a coarser k-mesh as a check (4 atoms, 5,202 k-points): 19 s on 4 vCPUs (Intel Xeon).", "r²SCAN single point (4 atoms, 2,744 k-points): 16 s on 4 vCPUs (AMD EPYC).", "Together these used 9.7 vCPU-minutes."]}}